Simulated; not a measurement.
{"formula": "C2H8CdN4O8Re2S2", "space_group": "P-1", "property": "refractive index and optical absorption", "method": {"name": "r²SCAN+rVV10 by independent particles, moved to HSE06's gap, without excitons, local fields, phonons or spin–orbit coupling", "program": "dft", "known_error": "In our tests on 54 crystals with direct gaps over 1.2 eV, it missed the refractive index measured below the gap by 3% on average, while Abbe numbers were about a quarter too high, and absorption near the edge was often only half the measured."}, "notes": ["Local fields would lower the index and the absorption most for light polarised perpendicular to its chains. If p, d or f levels of Re form a band edge, spin–orbit coupling mixes them, which can brighten a weak or forbidden transition, though not one that parity forbids, and can shrink the spread between polarisations.", "The onsets share the error of HSE06's gap. In our tests on 35 oxides of early transition metals to which it gave over 4 eV, HSE06's gap was always wider than the measured one, mostly an edge of absorption, by 1.0 eV on average.", "Coordinates of k are in the reciprocal axes of the conventional cell.", "The remaining notes are on the crystal's structure and ground state.", "The gap in r²SCAN+rVV10 is typically 20 to 30% too narrow, by our tests."], "values": {"refractive_index_at_long_wavelengths": 1.92, "electronic_permittivity": 3.69, "refractive_index_at_589_nm": 1.97, "refractive_index_at_589_nm_by_polarisation": {"at 31° from c": 1.89, "at 39° from b": 1.99, "at 58° from a": 2.03}, "birefringence_at_long_wavelengths": 0.128, "birefringence_at_589_nm": 0.139, "abbe_number": 25, "onset_of_direct_absorption_at_1_per_μm_eV": 4.21, "onset_above_band_gap_eV": 0.18, "onset_of_direct_absorption_at_10_per_μm_eV": 5.01, "direct_absorption_at_589_nm_per_μm": 0, "efficiency_of_an_ideal_solar_cell_0.5_μm_thick_by_direct_absorption_percent": 0.0}, "structure": {"cell": {"a": 8.749, "b": 8.968, "c": 9.899, "alpha": 77.15, "beta": 67.94, "gamma": 66.39}, "sites": [["Cd", "2i", 0.0933, 0.2898, 0.4202], ["Re", "2i", 0.0151, 0.9693, 0.7506], ["Re", "2i", 0.2111, 0.5788, 0.0568], ["C", "2i", 0.3742, 0.4653, 0.4132], ["C", "2i", 0.4999, 0.0089, 0.7822], ["O", "2i", -0.007, 0.2715, 0.9055], ["O", "2i", 0.0165, 0.8413, 0.3509], ["O", "2i", 0.0713, 0.8179, 0.6386], ["O", "2i", 0.1865, 0.9179, 0.8165], ["O", "2i", 0.1747, 0.0263, 0.1078], ["O", "2i", 0.2013, 0.411, 0.1876], ["O", "2i", 0.2717, 0.5205, 0.8834], ["O", "2i", 0.3601, 0.6531, 0.0649], ["N", "2i", 0.3672, 0.1508, 0.8111], ["N", "2i", 0.3871, 0.6112, 0.3684], ["N", "2i", 0.4989, 0.6645, 0.6497], ["N", "2i", 0.4888, 0.1108, 0.1132], ["H", "2i", 0.263, 0.1536, 0.9033], ["H", "2i", 0.2884, 0.7122, 0.4123], ["H", "2i", 0.3374, 0.2298, 0.7264], ["H", "2i", 0.3905, 0.6525, 0.7316], ["H", "2i", 0.3893, 0.2196, 0.1332], ["H", "2i", 0.4073, 0.8973, 0.9801], ["H", "2i", 0.4839, 0.6251, 0.2752], ["H", "2i", 0.5051, 0.7772, 0.6128], ["S", "2i", 0.1953, 0.4385, 0.5583], ["S", "2i", 0.3466, 0.0088, 0.3907]], "relaxed_in": "r²SCAN+rVV10", "starting_structure": "a measured one from the Crystallography Open Database"}, "ground_state": {"method": "r²SCAN+rVV10", "program": "dft", "energy_above_hull_meV_per_atom": 100, "magnetic_order": "none"}, "notes_on_the_results": {"notes": ["Every transition is moved up by 0.80 eV, which makes the least direct gap 4.04 eV, as in HSE06. That is also its band gap, to within 0.02 eV.", "The transition across r²SCAN+rVV10's least direct gap, at the zone-boundary point k = (0, 0.5, 0), is weak: its Kane energy 2|p|²/m is 0.01 eV, as a mean over polarisations. The first transition at that point whose mean Kane energy is 1 eV or more lies 1.48 eV higher.", "Some polarisation reaches 1 per μm at 4.15 eV, and at 4.40 eV all of them do, a spread of 0.25 eV. The first polarisation lies at 47° from c and the last at 34° from b, 89° apart.", "Up to 11 eV, the mean ε₂, smoothed by 0.1 eV, has peaks of 5.9 at 6.2 eV and 3.9 at 10.1 eV."]}, "run_times": {"this_property": ["HSE06 single point with band energies (54 atoms, 12 k-points, bands at 7 k-points): 45 s on 32 vCPUs (AMD EPYC).", "r²SCAN+rVV10 single point with independent-particle optics (54 atoms, 36 k-points, 313 bands, k·p interpolation between the k-points): 92 s on 16 vCPUs (AMD EPYC).", "r²SCAN+rVV10 single point with independent-particle optics (54 atoms, 36 k-points, 1 k-point for the optics, 100 empty bands): 53 s on 16 vCPUs (AMD EPYC).", "Together these used 63 vCPU-minutes."]}}